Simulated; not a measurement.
{"formula": "Ba2CuP2", "space_group": "C2/m", "property": "Bader charges", "method": {"name": "r²SCAN+rVV10, with Bader's analysis of the density", "program": "our DFT code", "known_error": "In our tests on over 100 crystals, our DFT code's and VASP's mean charges of an element differed by 0.01 e in the median, and by about 0.3 e at most, in perchlorates, where our DFT code's match a calculation with all the electrons."}, "notes": ["Sites are numbered by element in the order of the structure's list, and are given only where an element's atoms differ by 0.05 e or more.", "A Bader charge is not an oxidation state: in a salt it's usually smaller, and in an alloy it also counts how the atoms share the space.", "Our own script averages the atoms' charges, and gives any maximum of the density on a bond between two like atoms of a non-metal or metalloid to those atoms.", "Electrons between the atoms, as in an electride, count as an atom's unless the density has a maximum there."], "caution": "The crystal's structure or ground state is in some doubt; see the notes after the results.", "values": {"mean_charges_e": {"Ba": 1.26, "Cu": 0.0, "P": -1.26}, "charges_of_unlike_sites_e": {"P1": -0.95, "P2": -1.57}, "mean_basin_volumes_Å3": {"Ba": 26.9, "Cu": 16.9, "P": 28.7}}, "structure": {"cell": {"a": 11.561, "b": 4.235, "c": 10.975, "beta": 107.37}, "sites": [["Ba", "4i", 0.0891, 0, 0.4069], ["Ba", "4i", 0.2991, 0, 0.8548], ["Cu", "4i", 0.4296, 0, 0.1702], ["P", "4i", 0.0374, 0, 0.9141], ["P", "4i", 0.3567, 0, 0.347]], "relaxed_in": "r²SCAN+rVV10", "starting_structure": "a calculated one from the Alexandria database"}, "ground_state": {"method": "r²SCAN+rVV10", "program": "our DFT code", "energy_above_hull_meV_per_atom": 27, "magnetic_order": "none"}, "notes_on_the_results": {"notes": ["The remaining notes are on the crystal's structure and ground state.", "The ground state's bands, in r²SCAN+rVV10, touch or overlap only slightly, and that functional can close a real gap."]}, "run_times": {"this_property": ["Our DFT code, r²SCAN+rVV10 single point with Bader charges (10 atoms, 384 k-points): 19 s on 16 vCPUs (Intel Xeon)."]}}